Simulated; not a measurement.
{"formula": "TaPt3", "space_group": "P6_3/mmc", "property": "plasma frequency and Fermi velocity", "method": {"name": "r²SCAN", "program": "The DFT code and BoltzTraP2 26.3.1", "known_error": "In our tests on 28 metals, its plasma frequencies missed the measured ones by 13% in the median and were mostly too high, most of all in the magnets Fe and FeSn, at 1.7 and 2.6 times the measured."}, "notes": ["BoltzTraP2 interpolated the bands from 152 irreducible k-points. The sums over the Fermi surface are at 300 K, without spin–orbit coupling. The plasma frequency is Drude's, unscreened. All electrons are taken to have one mean free path λ, which isn't calculated. Correlations that make electrons heavier are left out."], "structure": {"cell": {"a": 5.562, "c": 4.658}, "sites": [["Ta", "2c", "1/3", "2/3", 0.25], ["Pt", "6h", 0.8312, 0.6624, 0.25]], "relaxed_in": "r²SCAN", "starting_structure": "a calculated one from the Alexandria database"}, "values": {"plasma_frequency_eV": 3.52, "rms_fermi_velocity_1e5_m_per_s": 4.05, "resistivity_times_mean_free_path_1e-16_ohm_m2": 17.8, "lowest_plasma_frequency_eV": 3.38, "highest_plasma_frequency_eV": 3.79, "resistivity_times_mean_free_path_along_best_axis_1e-16_ohm_m2": 16.0, "resistivity_times_mean_free_path_along_worst_axis_1e-16_ohm_m2": 18.9}, "ground_state": {"method": "r²SCAN", "program": "dft", "energy_above_hull_meV_per_atom": 27, "magnetic_order": "none"}, "notes_on_the_results": {"notes": ["The plasma frequency is 3.38 eV in the ab plane and 3.79 along c, with a root mean square of 3.52. On their own k-mesh, these sums have 0.45 states per eV and atom at the Fermi level.", "The resistivity times λ is 18.9 × 10⁻¹⁶ Ω m² in the ab plane and 16.0 along c, with a harmonic mean of 17.8.", "The remaining notes are on the crystal's structure and ground state.", "The crystal lies 27 meV per atom above another structure of this formula, a measured one (COD 1523695) in space group P2_1/m."]}, "run_times": {"this_property": ["r²SCAN single point with band energies, 2 runs (8 atoms, 441 k-points): 19 s (bands at 72 k-points) and 19 s (bands at 152 k-points) on 4 vCPUs (Intel Xeon).", "r²SCAN single point with band energies (8 atoms, 441 k-points, bands at 320 k-points): 6 s on 16 vCPUs (AMD EPYC).", "BoltzTraP2, band interpolation and Boltzmann transport, 2 runs (8 atoms, 7 bands): 5 s (72 irreducible k-points) and 5 s (152 irreducible k-points) on 4 vCPUs (Intel Xeon).", "Together these used 4.8 vCPU-minutes."]}}